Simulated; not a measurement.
{"formula": "AgCuS4", "space_group": "P2/c", "property": "electric field gradients and quadrupole couplings", "method": {"name": "r²SCAN", "program": "dft", "known_error": "In our tests on 74 crystals, 83 quadrupole couplings of various elements lay typically 10% from the measured ones, and within 25% four times in five, though small ones can be far off."}, "notes": ["The gradients are for atoms at rest. Vzz is the tensor's principal value of largest size. A coupling is the size of eQVzz/h, for the isotope's tabulated quadrupole moment Q (Stone, IAEA, INDC(NDS)-0833, 2021). A site's number counts its element's sites in the structure's order.", "The remaining notes are on the crystal's structure and ground state.", "r²SCAN puts Cu's and Ag's filled d levels too high, so such a compound's gap is typically 0.6 to 1.1 eV too narrow, and can close."], "caution": "Some of these results are doubtful; see the notes after them.", "structure": {"cell": {"a": 7.837, "b": 4.089, "c": 8.502, "beta": 121.31}, "sites": [["Ag", "2e", 0, 0.0081, 0.25], ["Cu", "2b", 0.5, 0.5, 0], ["S", "4g", 0.2321, 0.4364, 0.2125], ["S", "4g", 0.3039, 0.1709, 0.0495]], "relaxed_in": "r²SCAN", "starting_structure": "a calculated one from the Alexandria database"}, "values": {"sites": {"Ag": {"Vzz_1e21_V_per_m2": -5.09, "asymmetry": 0.41}, "Cu": {"Vzz_1e21_V_per_m2": 1.42, "asymmetry": 0.91, "Vzz_axis": "towards a neighbouring S", "isotope": "63Cu", "quadrupole_coupling_size_MHz": 7.58, "highest_NQR_line_MHz": 4.28}, "S1": {"Vzz_1e21_V_per_m2": 20.3, "asymmetry": 0.59, "isotope": "33S", "quadrupole_coupling_size_MHz": 34.0, "highest_NQR_line_MHz": 18.0}, "S2": {"Vzz_1e21_V_per_m2": 17.6, "asymmetry": 0.88, "isotope": "33S", "quadrupole_coupling_size_MHz": 29.6, "highest_NQR_line_MHz": 16.6}}}, "ground_state": {"method": "r²SCAN", "program": "dft", "energy_above_hull_meV_per_atom": 57, "magnetic_order": "none"}, "notes_on_the_results": {"notes": ["By Löwdin's projections, Cu's d orbitals hold 9.55 electrons, and dxy + dx²−y² − (dxz + dyz)/2 − dz² is +0.18, with z along the axis of Vzz. These counts move charge from anions to cations, so they compare only between sites with like neighbours, and to about 0.03 electron. A positive imbalance makes Vzz more positive, but uneven p orbitals, which aren't counted, often outweigh it.", "At Ag, S1 and S2, a coarser mesh of k-points may change the gradient by up to a quarter, or by 0.04 × 10²¹ V/m² where it is small.", "Where the asymmetry is near 1, Vzz's sign and axis say little."]}, "run_times": {"this_property": ["r²SCAN single point with electric field gradients, 2 runs (12 atoms): 12 s (360 k-points) and 28 s (832 k-points) on 16 vCPUs (AMD EPYC).", "r²SCAN single point (12 atoms, 360 k-points): 14 s on 16 vCPUs (AMD EPYC).", "Together these used 14 vCPU-minutes."]}}